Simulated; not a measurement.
{"formula": "NiF3", "space_group": "C2", "property": "refractive index and optical absorption", "method": {"name": "r²SCAN+U by independent particles, moved to HSE06's gap, without excitons, local fields, phonons or spin–orbit coupling", "program": "dft", "known_error": "We have no test on magnets, and in our tests on 54 other crystals with direct gaps over 1.2 eV, it missed the refractive index measured below the gap by 3% on average."}, "notes": ["HSE06 can hold up moments and open a false gap in a compound that is really a metal, as many with one d electron or a mixed valence are.", "The onsets share the error of HSE06's gap. In our tests on 44 magnetic insulators of 3d metals, HSE06 missed the measured gap, mostly an edge of absorption, by 0.7 eV on average, and was usually too wide.", "Coordinates of k are in the reciprocal axes of the conventional cell.", "The remaining notes are on the crystal's structure and ground state.", "In our tests on five chlorides and bromides, the gap in r²SCAN with a U was up to 1.5 eV too narrow. We have tested no fluoride, whose gap may be several eV too narrow.", "r²SCAN+U can choose the wrong magnetic order, or give one to a crystal that really has none.", "With a U, an order of the d orbitals can distort a crystal far more than it really does."], "caution": "Some of these results are doubtful; see the notes after them.", "values": {"refractive_index_at_long_wavelengths": 2.08, "electronic_permittivity": 4.33, "refractive_index_at_589_nm": 2.68, "refractive_index_at_589_nm_by_polarisation": {"at 30° from a": 2.14, "along b": 2.44, "at 32° from c": 3.32}, "birefringence_at_long_wavelengths": 0.333, "birefringence_at_589_nm": 1.174, "abbe_number": null, "onset_of_direct_absorption_at_1_per_μm_eV": 2.11, "onset_above_band_gap_eV": 0.0, "onset_of_direct_absorption_at_10_per_μm_eV": 2.45, "direct_absorption_at_589_nm_per_μm": 0, "efficiency_of_an_ideal_solar_cell_0.5_μm_thick_by_direct_absorption_percent": 20.4}, "structure": {"cell": {"a": 8.182, "b": 4.883, "c": 6.74, "beta": 91.91}, "sites": [["Ni", "2a", 0, 0, 0], ["Ni", "4c", 0.163, 0.4871, 0.3398], ["F", "2b", 0, 0.614, 0.5], ["F", "4c", 0.0116, 0.313, 0.1827], ["F", "4c", 0.1312, 0.8163, 0.1802], ["F", "4c", 0.1816, 0.8819, 0.8275], ["F", "4c", 0.1863, 0.1543, 0.5034]], "relaxed_in": "r²SCAN+U (U = 2.4 eV on Ni)", "starting_structure": "a calculated one from the Open Quantum Materials Database"}, "ground_state": {"method": "r²SCAN+U", "program": "dft", "energy_above_hull_meV_per_atom": 76, "magnetic_order": "ferrimagnetic"}, "notes_on_the_results": {"notes": ["Every transition is moved up by 1.57 eV, which makes the least direct gap 2.11 eV, as in HSE06. That is also its band gap.", "The transition across r²SCAN+U's least direct gap, at a point near k = (1, 0.23, 0), is weak: its Kane energy 2|p|²/m is 0.10 eV, as a mean over polarisations. No transition at that point up to 3.0 eV higher has a mean Kane energy of 1 eV.", "Some polarisation reaches 1 per μm at 2.11 eV, and at 2.38 eV all of them do, a spread of 0.27 eV. The first polarisation lies at 30° from c and the last at 32° from a, 86° apart.", "Up to 9 eV, the mean ε₂, smoothed by 0.1 eV, has peaks of 6.3 at 2.8 eV, 3.2 at 4.4 eV and 3.0 at 6.3 eV.", "The mean index rises by 0.4924 from 656 to 486 nm, for an Abbe number of 3.4, which doesn't count, since the crystal absorbs at or near those wavelengths.", "Sunlight (AM1.5G) offers 12.3 mA/cm² above the band gap of 2.11 eV, of which a film 500 nm thick on a mirror, with no reflection at its front, absorbs 12.3. With only the radiative loss of a perfect absorber with that gap, a film's efficiency would be 20.4%. That is as uncertain as the absorption near the edge.", "The shift exceeds the gap that it corrects, so the strength of the absorption near the edge is uncertain. Where that absorption is strong, the index is uncertain too, even at long wavelengths. In a magnet one shift for all transitions is crude, and those within an ion's own shell, which colour many such crystals, are missing.", "The remaining notes are on the crystal's structure and ground state.", "The crystal's relaxation began in space group P321 with 12 atoms in the primitive cell, and didn't keep that symmetry.", "The crystal lies 76 meV per atom above another structure of this formula, one from the Materials Project in space group R-3.", "Against the structure on which the magnetic orders were first compared, the lowest one's relaxation strains the crystal by up to 2.8% and shifts atoms by up to 0.13 Å."]}, "run_times": {"this_property": ["HSE06 single point with band energies (12 atoms, 63 k-points, bands at 8 k-points, spin-polarised): 85 s on 16 vCPUs (Intel Xeon).", "r²SCAN+U single point with independent-particle optics (12 atoms, 288 k-points, 72-point k-mesh for the optics, 106 bands, k·p interpolation between the k-points, spin-polarised): 50 s on 16 vCPUs (Intel Xeon).", "r²SCAN+U single point with independent-particle optics (12 atoms, 288 k-points, 1 k-point for the optics, 31 empty bands, spin-polarised): 2.5 min on 16 vCPUs (Intel Xeon).", "Together these used 76 vCPU-minutes."]}}